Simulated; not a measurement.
{"formula": "La3CdFe4O12", "space_group": "Pm", "property": "magnetic ground state among collinear orders", "method": {"name": "r²SCAN+U (U = 2.5 eV on Fe)", "program": "dft", "known_error": "On oxides and halides with a U in our tests, it told rightly whether a magnet has a net moment or is an antiferromagnet in 158 of 184, missed measured ordered moments by 0.3 μB on average, and gave an order to 10 of 11 that really have none. Its competing phases and elements may have used any of our builds. Put on one zero, their energies agreed within 0.13 meV per atom in nine of ten, but about one magnetic run in fifty ended in another state."}, "notes": ["The moments are spins alone, and a site's is that within a sphere whose radius is about 0.4 of its atom's shortest bond.", "A label such as Fe1 counts that element's sites, in the structure's order."], "caution": "Some of these results are doubtful; see the notes after them.", "structure": {"cell": {"a": 5.477, "b": 7.894, "c": 5.476, "beta": 90.9}, "sites": [["La", "1a", 0, 0, 0], ["La", "1a", 0.491, 0, 0.5007], ["La", "1b", 0.5072, 0.5, 0.5517], ["Cd", "1b", 1.0018, 0.5, 0.0456], ["Fe", "2c", 0.4983, 0.2554, 0.0274], ["Fe", "2c", 1.0001, 0.2556, 0.5229], ["O", "1a", 0.5636, 0, 0.0054], ["O", "1a", 0.9378, 0, 0.5551], ["O", "1b", 0.059, 0.5, 0.4686], ["O", "1b", 0.4159, 0.5, 0.0317], ["O", "2c", 0.2214, 0.199, 0.2469], ["O", "2c", 0.2893, 0.2278, 0.7359], ["O", "2c", 0.7036, 0.2672, 0.3217], ["O", "2c", 0.7922, 0.3015, 0.8188]], "relaxed_in": "r²SCAN+U (U = 2.5 eV on Fe)", "starting_structure": "a calculated one from the Materials Project"}, "values": {"magnetic_order": "antiferromagnetic", "kind_of_order_is_decided_in_this_method": true, "net_moment_μB_per_formula_unit": 0.0, "site_moments_μB": {"Fe1": [3.8, -3.8], "Fe2": [3.8, -3.8], "O6": [0.1, -0.1], "O7": [0.1, -0.1]}, "list_of_orders": [{"order": "the ground state's order (spins opposed in all of the Fe1–Fe1 pairs at 3.85 Å, all of the Fe2–Fe2 pairs at 3.85 Å, 1/3 of the Fe1–Fe2 pairs at 3.88 Å, all at 3.92 Å and all of the Fe1–Fe1 pairs at 4.01 Å)", "energy_meV_per_magnetic_atom": -73}, {"order": "spins opposed in all of the Fe1–Fe1 pairs at 3.85 Å, all of the Fe2–Fe2 pairs at 3.85 Å, 1/3 of the Fe1–Fe2 pairs at 3.88 Å, all at 3.92 Å and none of the Fe1–Fe1 pairs at 4.01 Å", "energy_meV_per_magnetic_atom": -67}, {"order": "spins opposed in all of the Fe1–Fe1 pairs at 3.85 Å, all of the Fe2–Fe2 pairs at 3.85 Å, 2/3 of the Fe1–Fe2 pairs at 3.88 Å, none at 3.92 Å and all of the Fe1–Fe1 pairs at 4.01 Å", "energy_meV_per_magnetic_atom": -62}, {"order": "spins opposed in all of the Fe1–Fe1 pairs at 3.85 Å, all of the Fe2–Fe2 pairs at 3.85 Å, all of the Fe1–Fe2 pairs at 3.88 Å, all at 3.92 Å and all of the Fe1–Fe1 pairs at 4.01 Å", "energy_meV_per_magnetic_atom": -32}, {"order": "parallel spins", "energy_meV_per_magnetic_atom": 0}]}, "ground_state": {"method": "r²SCAN+U", "program": "dft", "energy_above_hull_meV_per_atom": 23}, "notes_on_the_results": {"notes": ["By their coarse meshes of k-points, the list's energies can be several meV off.", "Spins are parallel out to 3.83 Å, and opposed in all of the Fe2–Fe2 pairs at 3.86 Å and in all of the Fe1–Fe1 pairs at 3.86 Å. The pairs that O bridges at over 140° are Fe–O–Fe at 3.83 Å (158°), all parallel; Fe–O–Fe at 3.86 Å (154 to 158°), half opposed; and Fe–O–Fe at 3.88 to 4.04 Å (151 to 159°), all opposed.", "This is the lowest state found from 35 collinear starts. The list's distances and energies, per Fe, are from rougher runs with fewer k-points, on the structure relaxed from parallel spins. With the two compared states relaxed and with the full k-points, this state lies 81 meV per Fe below parallel spins. The list leaves out further states, from −59 up.", "The electrons with a U may settle in several states, and this is the lowest that a search found in this cell.", "The ground state's Fermi level lies about 0.4 eV below a gap of about 1.5 eV, with 2 holes between them for every 40 atoms. A functional without exact exchange, or a high symmetry, can spread out a carrier that the real crystal traps.", "The crystal comes out as a metal with its U, which suits insulators: a U favours moments, and an order of charges or orbitals that would open a gap can be missed."]}}